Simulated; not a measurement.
{"formula": "Zr2Ni", "space_group": "I4/mcm", "property": "sound speeds, the Debye temperature, and rough estimates of the thermal conductivity", "method": {"name": "Christoffel's equation for sound, starting from the crystal as relaxed in BEEF-vdW", "program": "VASP 6.6.1", "run_in": "BEEF-vdW", "by_quantity": ["Debye temperature, longitudinal speed of sound, transverse speed of sound: BEEF-vdW, from the elastic constants"], "in_general": "The elastic constants, from strained cells in the ground state's own method, give the speeds and the Debye temperature. Cahill's model gives the conductivity of a glass, and Slack's formula a rough one for the crystal, with no scattering calculated and the anharmonicity guessed from Poisson's ratio. In our test on 51 measured crystals, with r²SCAN's elastic constants, Slack's was typically off by a factor of 2.6, either way. The ground state's own program gives the stresses. Our own scripts fit the elastic constants to them, and apply the published formulas."}, "values": {"longitudinal_sound_speed_of_a_polycrystal_in_km/s": 4.48, "shear_sound_speed_of_a_polycrystal_in_km/s": 1.64, "Debye_mean_of_the_sound_speeds_in_km/s": 1.82, "highest_sound_speed_in_any_direction_in_km/s": 4.69, "lowest_sound_speed_in_any_direction_in_km/s": 1.04, "acoustic_impedance_of_a_polycrystal_in_MRayl": 32.1, "Debye_temperature_from_the_elastic_constants_in_K": 205, "least_lattice_thermal_conductivity_at_300_K_by_Cahill's_model_in_W/(m_K)": 0.57, "lattice_thermal_conductivity_at_300_K_by_Slack's_formula_in_W/(m_K)": null}, "structure": {"cell": {"a": 6.522, "c": 5.257}, "sites": [["Zr", "8h", 0.1626, 0.6626, 0], ["Ni", "4a", 0, 0, 0.25]], "relaxed_in": "BEEF-vdW", "starting_structure": "a measured one from the Crystallography Open Database"}, "notes_on_the_results": {"notes": ["Sound, from the elastic constants by VASP's BEEF-vdW: in a polycrystal 4.48 km/s lengthwise and 1.64 in shear, from a bulk modulus of 118 GPa, a shear modulus of 19.4 GPa and a density of 7.16 g/cm³. Its acoustic impedance is 32.1 MRayl.", "The three waves' speeds in km/s are 4.69, 1.78 and 1.04 along a; 4.67, 1.78 and 1.78 along c. Over all directions they range from 1.04 to 4.69.", "Debye temperature: 205 K, from a mean speed of 1.82 km/s, which is over the single crystal's directions and weights the slowest waves most.", "Cahill's model gives 0.57 W/(m K) at 300 K for the conductivity that its lattice would have as a glass, which is roughly the least that it could have.", "In BEEF-vdW it is a metal, whose electrons carry and scatter heat, so Slack's estimate is left out."]}, "run_times": {"this_calculation": ["The learned potential PET-OMat, finite-difference Hessian to precondition DFT's relaxation, 4 runs (6 atoms): 9 s each on 4 vCPUs (AMD EPYC), summing to 36 s.", "VASP, BEEF-vdW relaxation in a fixed cell for the elastic constants, 4 runs (6 atoms, 13×13×13 k-mesh, 3 steps): 10 to 25 min each on 16 vCPUs, summing to 71 min.", "Together these used 19 vCPU-hours."]}}